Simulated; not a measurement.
{"formula": "KIrH2Cl8", "space_group": "P-1", "property": "refractive index and optical absorption", "method": {"name": "r²SCAN+rVV10 by independent particles, moved to HSE06's gap, without excitons, local fields, phonons or spin–orbit coupling", "program": "dft", "known_error": "We have no test on magnets, and in our tests on 54 other crystals with direct gaps over 1.2 eV, it missed the refractive index measured below the gap by 3% on average."}, "notes": ["Spin–orbit coupling, which is left out, may change the gap and this spectrum.", "The onsets share the error of HSE06's gap. In our one test on a magnet of a 4d or 5d metal HSE06's gap was about 2 eV wider than the measured one, and in 44 magnetic insulators of 3d metals it missed by 0.7 eV on average.", "The remaining notes are on the crystal's structure and ground state.", "Without a U, the gap in r²SCAN+rVV10 of a compound with moments on an open d shell can be several times too narrow.", "The magnetic orders were compared without spin–orbit coupling, which is strong on Ir, and can change which is lowest.", "r²SCAN+rVV10 can choose the wrong magnetic order, or give one to a crystal that really has none."], "caution": "Some of these results are doubtful; see the notes after them.", "structure": {"cell": {"a": 5.903, "b": 6.157, "c": 7.777, "alpha": 73.21, "beta": 80.48, "gamma": 82.06}, "sites": [["K", "1a", 0, 0, 0], ["Ir", "1g", 0, 0.5, 0.5], ["H", "2i", 0.3815, 0.1721, 0.2818], ["Cl", "2i", 0.0991, 0.5302, 0.7672], ["Cl", "2i", 0.3242, 0.6608, 0.3454], ["Cl", "2i", 0.202, 0.1401, 0.5523], ["Cl", "2i", 0.4528, 0.2124, 0.1081]], "relaxed_in": "r²SCAN+rVV10", "starting_structure": "a calculated one from the Alexandria database"}, "values": {"refractive_index_at_long_wavelengths": 2.43, "electronic_permittivity": 5.93, "refractive_index_at_589_nm": 1.87, "refractive_index_at_589_nm_by_polarisation": {"at 33° from a": 1.43, "at 41° from b": 1.31, "nearly perpendicular to the ab plane": 2.86}, "birefringence_at_long_wavelengths": 0.441, "birefringence_at_589_nm": 1.552, "abbe_number": null, "onset_of_direct_absorption_at_1_per_μm_eV": 1.18, "onset_above_band_gap_eV": 0.02, "onset_of_direct_absorption_at_10_per_μm_eV": 1.23, "direct_absorption_at_589_nm_per_μm": 19, "efficiency_of_an_ideal_solar_cell_0.5_μm_thick_by_direct_absorption_percent": 32.1}, "ground_state": {"method": "r²SCAN+rVV10", "program": "dft", "energy_above_hull_meV_per_atom": 18, "magnetic_order": "antiferromagnetic"}, "notes_on_the_results": {"notes": ["Every transition is moved up by 0.93 eV, which makes the least direct gap 1.18 eV, as in HSE06. The band gap in HSE06 is 1.16 eV, and without phonons nothing is absorbed between the two.", "The transition across r²SCAN+rVV10's least direct gap is forbidden or nearly so: its Kane energy 2|p|²/m is under 0.01 eV. No transition at that point up to 3.0 eV higher has a mean Kane energy of 1 eV. But absorption is strong just above that gap, so the transition across the least direct gap doesn't describe the edge.", "Some polarisation reaches 1 per μm at 1.18 eV, and at 1.30 eV all of them do, a spread of 0.12 eV. The first polarisation lies at 3° from b and the last nearly perpendicular to the ab plane, 89° apart.", "Up to 8 eV, the mean ε₂, smoothed by 0.1 eV, has peaks of 5.0 at 1.3 eV, 7.3 at 1.8 eV, 3.3 at 5.3 eV and 5.2 at 7.1 eV.", "Light of 589 nm lies above the direct gap, so the index there is the real part of a complex one, which we haven't tested and which can change fast with the wavelength. The mean index doesn't rise from 656 nm to 486, where it is 2.21 and 1.81, so it has no Abbe number.", "The mean indices, the absorption, its onsets and the efficiency are from n and k averaged over the three principal polarisations, whose permittivities are the eigenvalues of the complex tensor. The electronic permittivity is the mean of those eigenvalues in the static limit, and so needn't be the mean index squared. At 589 nm the three polarisations have indices of 1.28, 1.46 and 2.85, and coefficients 4πk/λ of 13, 34 and 12 per μm. The principal polarisations aren't all linear here, so their indices differ from those of linear ones, which give the birefringence. The onsets that are given for single polarisations are for linear ones, which needn't be these. Where the polarisations differ much, a real film or powder can be far from their mean, depending on its grains' size and orientation. Strong transitions at lower photon energies push at least one polarisation's ε₁ near or below zero there. Local fields and those transitions' lifetimes would move and weaken that resonance, so the values at this wavelength are only rough.", "Sunlight (AM1.5G) offers 42.1 mA/cm² above the band gap of 1.16 eV, of which a film 500 nm thick on a mirror, with no reflection at its front, absorbs 40.4. With only the radiative loss of a perfect absorber with that gap, a film's efficiency would be 32.1%. That is as uncertain as the absorption near the edge.", "The shift exceeds the gap that it corrects, so the strength of the absorption near the edge is uncertain. Where that absorption is strong, the index is uncertain too, even at long wavelengths. In a magnet one shift for all transitions is crude, and those within an ion's own shell, which colour many such crystals, are missing. If p, d or f levels of Ir form a band edge, spin–orbit coupling mixes them, which can brighten a weak or forbidden transition, though not one that parity forbids, and can shrink the spread between polarisations.", "The remaining notes are on the crystal's structure and ground state.", "The crystal's relaxation moved far from the starting structure.", "The crystal's strongest bonds, judged by their lengths, formed chains before its relaxation, and now form a three-dimensional network.", "By the formula's charges, its Ir has four 5d electrons, and in an octahedron spin–orbit coupling usually leaves such an ion with no moment (J = 0). So the real crystal may well have no moments on Ir, and no order of them. In our tests K₂OsBr₆ and Ba₂YIrO₆ kept their moments even with the coupling, though both are really non-magnetic (Warzanowski et al., doi:10.1103/PhysRevB.108.125120, 2023; and Hammerath et al., arXiv:1707.06027, 2017)."]}, "run_times": {"this_property": ["HSE06 single point with band energies (24 atoms, 18 k-points, bands at 7 k-points, spin-polarised): 92 s on 32 vCPUs (Intel Xeon).", "r²SCAN+rVV10 single point with independent-particle optics (24 atoms, 192 k-points, 194 bands, k·p interpolation between the k-points, spin-polarised): 7.0 min on 16 vCPUs (Intel Xeon).", "r²SCAN+rVV10 single point with independent-particle optics (24 atoms, 192 k-points, 1 k-point for the optics, 40 empty bands, spin-polarised): 4.2 min on 16 vCPUs (Intel Xeon).", "Together these used 3.8 vCPU-hours."]}}